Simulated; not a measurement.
{"formula": "KNaSmTaO5", "space_group": "P4/nmm", "property": "point defect", "of": {"defect": "K vacancy"}, "method": {"name": "r²SCAN supercell at one k-point, searched from several starting structures in PBEsol, corrected for its size, and set against HSE06's band edges", "program": "VASP 6.6.1, with our DFT code for the band edges and the permittivity, and pydefect 0.10.1 for the correction", "known_error": "This sort of defect wasn't checked systematically, but donors' levels deeper than 0.1 eV were 0.4 eV from measured ones on average, and anion vacancies' 0.6 eV, and localised holes were up to 0.8 eV too deep; formation energies were 0.5 eV off for Schottky and Frenkel pairs, nearly all in halides, and a like calculation of neutral oxygen vacancies was 0.8 eV off."}, "notes": ["Charges from +1 to −1 were calculated, in a supercell of 72 atoms whose images lie 11.4 Å apart. There, at one mean-value k-point, away from Γ, VASP relaxed five defect structures with PBEsol, and then, with r²SCAN, the best at each charge that the defect held. A relaxation stops, often at its first step in the second functional, once it is predicted to gain under 4 meV more in the first or 8 meV in the second, and that gain is counted. One that runs out of steps may have up to 50 meV left. The size correction (after Kumagai and Oba) uses a static permittivity of 12.2 to 12.8 by axis.", "In such a compound of Ta, HSE06's gap may be too wide as well as too narrow, and the levels' depths err with it. The edges' error also passes into the formation energies of charged states, and of those with a shallow or localised carrier.", "The remaining notes are on the crystal's structure and ground state.", "Sm is calculated as trivalent, with its 4f electrons held in the core, so their moment and levels are left out. Its PAW file is pslibrary's, regenerated with an added f projector that was set by agreement with VASP.", "Sm's empty 4f level may really lie below the conduction band, and narrow the gap.", "The gap in r²SCAN is usually too narrow, unless a real 4f level lies inside it.", "The ground state's values with spin–orbit coupling are our DFT code's without it, plus the changes that VASP finds in r²SCAN, since our DFT code can't add it with our PAW files that hold 4f electrons in the core."], "caution": "Some of these results are doubtful; see the notes after them.", "structure": {"origin_choice": 2, "cell": {"a": 5.691, "c": 8.226}, "sites": [["K", "2a", 0.75, 0.25, 0], ["Na", "2c", 0.25, 0.25, 0.2411], ["Sm", "2b", 0.75, 0.25, 0.5], ["Ta", "2c", 0.25, 0.25, 0.7407], ["O", "2c", 0.25, 0.25, 0.9649], ["O", "8j", 0.0187, 0.0187, 0.6693]], "relaxed_in": "r²SCAN", "starting_structure": "a calculated one from the Materials Project"}, "values": {"host_band_gap_eV": 5.08, "stable_charges": [0, -1], "further_charges_may_be_stable": true, "transition_levels": [{"charges": "0/-1", "above_valence_band_eV": 1.14, "below_conduction_band_eV": 3.94, "kind": "hole localised at the defect"}], "formation_energy_with_fermi_level_at_valence_band_top_eV": {"0": 1.46, "-1": 2.59}, "formation_energy_with_fermi_level_in_mid_gap_eV": 0.05, "growth_for_these_energies": {"favours_the_defect": "most", "chemical_potentials_from_elements_at_0_K_eV": {"K": -2.29}, "in_equilibrium_with": ["O₂ gas at 1000 K and 1 bar", "solid KTaO₃ from the Materials Project", "solid Na₃TaO₄ (structure by analogy)", "solid Sm₃TaO₇ from the Materials Project"]}, "opposite_growth": {"chemical_potentials_from_elements_at_0_K_eV": {"K": 0.0}, "in_equilibrium_with": ["elemental K"], "adds_to_formation_energy_eV": 2.29}, "unpaired_electrons": {"0": 1, "-1": 0}, "capture_of_a_carrier": {"charge_before": 0, "captures": "electron", "zero_phonon_line_eV": 3.94, "relaxation_energy_eV": 1.92, "mean_phonon_energy_meV": 47, "huang_rhys_factor": 40.6, "classical_barrier_to_nonradiative_capture_eV": 0.53, "emission_peak_if_radiative_eV": 2.02, "emission_width_at_300_K_eV": 0.84}}, "ground_state": {"method": "r²SCAN", "program": "our DFT code", "energy_above_hull_meV_per_atom": 0, "magnetic_order_without_4f_moments": "none"}, "notes_on_the_results": {"notes": ["Aligned by the mean electrostatic potential, HSE06's valence-band top lies 0.71 eV below r²SCAN's, and its conduction-band bottom 0.31 eV above r²SCAN's, whose gap is 4.05 eV with the supercell's settings. These values leave out spin–orbit coupling, which hardly changes the ground state's gap. The 4f electrons of Sm are held in the core, so any band edge, level or trapping that they would bring is left out. Unless it is said below, a deep level stays put while those edges move, so its depth changes by that edge's shift.", "At the level (0/−1) the hole is localised on a pair of O that were 2.63 Å apart. Its energy is taken from the orbital that it empties, in the distorted cell with that orbital filled, since r²SCAN would spread it out, and moves with the valence-band top from r²SCAN to HSE06. It isn't known whether the defect can turn positive, since no starting structure put a second hole into the first one's distortion.", "At a charge of −1, its 12 nearest O (at first 2.86 to 3.39 Å away) move about 0.05 Å outwards, and its 4 nearest Na (at first 3.47 Å away) move about 0.1 Å inwards. At a charge of 0 the defect has the localised hole. It is shared by two O, which close from 2.63 to 2.25 Å and hold 46% and 43% of its orbital.", "At a charge of 0 the defect can capture an electron from the conduction-band bottom, which frees 3.94 eV. The atoms then move, by 5.2 amu^½ Å in mass-weighted distance, and give 1.92 eV to phonons, so the emission peaks at 2.02 eV. Of that relaxation, 0.45 eV is the correction for the cell's size, mostly for the ions' polarisation beyond it. The motion and its forces are only those within the cell. By the forces that set off that motion, the phonons' mean energy is 47 meV, and so the Huang–Rhys factor is 41. That makes the band 0.71 eV wide at half its height in the cold, and 0.84 eV at 300 K. The two states' parabolas cross 0.53 eV up, which is the classical barrier to capture without light. Any error in HSE06's gap passes into these energies. Stiff modes rule the phonons' mean energy, so the Huang–Rhys factor is a lower bound. In our tests in GaN, this method's emission peaks were 0.15 to 0.9 eV too low.", "With the Fermi level at the valence-band top, Na on K's site and a distant vacancy of Na together cost 1.7 eV less, so there this vacancy may turn into such a pair. By this method a hole also traps itself in the perfect crystal, by 0.81 eV, so no more than the rest of its depth binds it to the defect.", "O₂ is taken as no richer than at 1000 K and 1 bar, and all else is at 0 K. With the Fermi level less than 2.48 eV below the conduction-band bottom its energy is below zero, so it would form until it had pushed the Fermi level back."]}, "run_times": {"this_property": ["Our DFT code, r²SCAN single point (18 atoms, 36 k-points): 11 s on 4 vCPUs (Intel Xeon).", "Our DFT code, HSE06 single point (18 atoms, 32 k-points): 41 s on 16 vCPUs (Intel Xeon).", "Our DFT code, r²SCAN single point with band energies (18 atoms, 64 k-points, bands at 4 k-points): 17 s on 4 vCPUs (Intel Xeon).", "Our DFT code, r²SCAN DFPT Γ-point phonons, permittivity and Born charges with their ground state (18 atoms, 36 k-points): 3.5 min on 16 vCPUs (AMD EPYC).", "pydefect, finite-size charge corrections, 11 runs: 2 to 3 s each on 4 vCPUs (Intel Xeon), summing to 24 s.", "Its runs, timed or not, include those on the perfect crystal, and any on an element, but not those behind its hull of competing phases."]}}